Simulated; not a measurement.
{"formula": "Cr2AlB2", "space_group": "P4/mbm", "property": "magnetic ground state among collinear orders", "method": {"name": "r²SCAN", "program": "dft", "known_error": "On metals of V to Ni other than oxides and halides in our tests, it told rightly whether a magnet has a net moment or is an antiferromagnet in 82 of 96, made strong magnets' net moments 14% too large on average, and gave moments to 13 of 22 that have no magnetic order. Its competing phases and elements may have used any of our builds. Put on one zero, their energies agreed within 0.13 meV per atom in nine of ten, but about one magnetic run in fifty ended in another state."}, "notes": ["The moments are spins alone, and a site's is that within a sphere whose radius is about 0.4 of its atom's shortest bond.", "r²SCAN puts the magnetic metals Cr, Fe and Co too low in energy beside many of their compounds, so one that has been made can seem unstable, most of all where that element is among its competing phases.", "Plain r²SCAN's moments in the antiferromagnetic metals that we tested were about right where the measured ones are large, but 1 to 2 μB too high where those are about 2 μB or less. Plain r²SCAN also gives moments, small or large, to many metals that have no magnetic order."], "caution": "Some of these results are doubtful; see the notes after them.", "structure": {"cell": {"a": 5.568, "c": 2.928}, "sites": [["Cr", "4g", 0.1717, 0.6717, 0], ["Al", "2b", 0, 0, 0.5], ["B", "4h", 0.3869, 0.8869, 0.5]], "relaxed_in": "r²SCAN", "starting_structure": "a calculated one from the Alexandria database"}, "values": {"magnetic_order": "antiferromagnetic", "kind_of_order_is_decided_in_this_method": true, "net_moment_μB_per_formula_unit": 0.0, "site_moments_μB": {"Cr": [0.48, -0.48]}, "list_of_orders": [{"order": "the ground state's order (spins opposed in all of the Cr–Cr pairs at 2.91 Å and none at 2.93 Å)", "energy_meV_per_magnetic_atom": -3.9}, {"order": "parallel spins (0.3 μB on Cr)", "energy_meV_per_magnetic_atom": 0}, {"order": "no moments", "energy_meV_per_magnetic_atom": 3.9}]}, "ground_state": {"method": "r²SCAN", "program": "dft", "energy_above_hull_meV_per_atom": 23}, "notes_on_the_results": {"notes": ["By their coarse meshes of k-points, the list's energies can be several meV off.", "The crystal lies 23 meV per atom above another structure of this formula, one from the Materials Project in space group Cmmm.", "Spins are parallel out to 2.70 Å, and opposed in 2/3 of the Cr–Cr pairs at 2.92 Å and in none at 3.99 Å. DFT often gives a metal weak moments that the real one lacks, so this one's may not be real.", "This is the lowest state found from 17 collinear starts. The list's distances and energies, per Cr, are from rougher runs with fewer k-points, on the structure relaxed from parallel spins. With the two compared states relaxed and with the full k-points, this state lies 4.0 meV per Cr below parallel spins."]}}